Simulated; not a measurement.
{"formula": "Na2Cu2PuTe4", "space_group": "C2/m", "property": "Bader charges", "method": {"name": "r²SCAN+rVV10, with Bader's analysis of the density", "program": "our DFT code", "known_error": "In our tests on over 100 crystals, our DFT code's and VASP's mean charges of an element differed by 0.01 e in the median, and by about 0.3 e at most, in perchlorates, where our DFT code's match a calculation with all the electrons."}, "notes": ["Sites are numbered by element in the order of the structure's list, and are given only where an element's atoms differ by 0.05 e or more.", "A Bader charge is not an oxidation state: in a salt it's usually smaller, and in an alloy it also counts how the atoms share the space.", "Our own script averages the atoms' charges, and gives any maximum of the density on a bond between two like atoms of a non-metal or metalloid to those atoms.", "Electrons between the atoms, as in an electride, count as an atom's unless the density has a maximum there.", "The values leave out spin–orbit coupling.", "The remaining notes are on the crystal's structure and ground state.", "A partly filled 5f shell has several states in r²SCAN, and a calculation can end in one that is up to 0.1 eV per atom above the lowest, with another gap and another ranking of the magnetic orders. In our tests, r²SCAN's volumes for metals with moments on plutonium ran from 6% too small to 10% too large.", "The ground state's moments on plutonium are the spins alone, without the orbital moments that spin–orbit coupling brings. The real moments on plutonium, and their order, may be quite different, and in many such metals they vanish.", "DFT can miss strong correlation in the 5f bands of plutonium, so the real states at the Fermi level may be quite different.", "r²SCAN+rVV10 can give a metal moments that are too large, or that the real one lacks, and can choose the wrong order."], "structure": {"cell": {"a": 15.51, "b": 4.183, "c": 8.055, "beta": 112.73}, "sites": [["Na", "4i", 0.1278, 0, 0.5555], ["Cu", "4i", 0.307, 0, -0.0026], ["Pu", "2a", 0, 0, 0], ["Te", "4i", 0.2137, 0, 0.2132], ["Te", "4i", 0.4792, 0, 0.2551]], "relaxed_in": "r²SCAN+rVV10", "starting_structure": "a calculated one from the Alexandria database"}, "values": {"mean_charges_e": {"Na": 0.86, "Cu": 0.2, "Pu": 1.55, "Te": -0.92}, "charges_of_unlike_sites_e": {"Te1": -0.8, "Te2": -1.03}, "mean_basin_volumes_Å3": {"Na": 10.5, "Cu": 15.4, "Pu": 21.5, "Te": 41.9}}, "ground_state": {"method": "r²SCAN+rVV10", "program": "our DFT code", "energy_above_hull_meV_per_atom": 17, "magnetic_order": "antiferromagnetic"}, "run_times": {"this_property": ["Our DFT code, r²SCAN+rVV10 single point with Bader charges (18 atoms, 225 k-points, spin-polarised): 7.1 min on 16 vCPUs (Intel Xeon)."]}}